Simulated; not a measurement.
{"formula": "PuBr4", "space_group": "C2/c", "property": "refractive index and optical absorption", "method": {"name": "r²SCAN+rVV10 by independent particles, moved to HSE06's gap, without excitons, local fields, phonons or spin–orbit coupling", "program": "dft", "known_error": "We have no test on magnets, and in our tests on 54 other crystals with direct gaps over 1.2 eV, it missed the refractive index measured below the gap by 3% on average."}, "notes": ["Spin–orbit coupling, which is left out, splits a partly filled f shell, and may change the gap and this spectrum markedly.", "The onsets share the error of HSE06's gap. We have no test on such magnets, and in our tests on four magnetic dioxides of actinides HSE06 missed the measured gap by 0.3 eV on average.", "The remaining notes are on the crystal's structure and ground state.", "A partly filled 5f shell has several states in r²SCAN, and a calculation can end in one that is up to 0.1 eV per atom above the lowest, with another gap and another ranking of the magnetic orders.", "r²SCAN puts the filled 5f levels of plutonium too high and the empty ones too low, so the real gap may be much wider than r²SCAN's, as it was by 1.5 to 2 eV in our tests of three dioxides.", "r²SCAN+rVV10 can choose the wrong magnetic order, or give one to a crystal that really has none."], "caution": "Some of these results are doubtful; see the notes after them.", "structure": {"cell": {"a": 12.575, "b": 7.648, "c": 7.282, "beta": 89.88}, "sites": [["Pu", "4e", 0, 0.1497, 0.25], ["Br", "8f", 0.12, 0.1208, 0.9242], ["Br", "8f", 0.1327, 0.3812, 0.3897]], "relaxed_in": "r²SCAN+rVV10", "starting_structure": "a calculated one from the Open Quantum Materials Database"}, "values": {"refractive_index_at_long_wavelengths": 2.14, "electronic_permittivity": 4.57, "refractive_index_at_589_nm": 2.25, "refractive_index_at_589_nm_by_polarisation": {"at 30° from a": 2.11, "along b": 2.22, "at 30° from c": 2.41}, "birefringence_at_long_wavelengths": 0.221, "birefringence_at_589_nm": 0.295, "abbe_number": null, "onset_of_direct_absorption_at_1_per_μm_eV": 1.62, "onset_above_band_gap_eV": 0.08, "onset_of_direct_absorption_at_10_per_μm_eV": 1.89, "direct_absorption_at_589_nm_per_μm": 7.5, "efficiency_of_an_ideal_solar_cell_0.5_μm_thick_by_direct_absorption_percent": 29.0}, "ground_state": {"method": "r²SCAN+rVV10", "program": "dft", "energy_above_hull_meV_per_atom": 44, "magnetic_order": "ferromagnetic", "kind_of_order_is_decided_in_this_method": false}, "notes_on_the_results": {"notes": ["Every transition is moved up by 0.86 eV, which makes the least direct gap 1.55 eV, as in HSE06. That is also its band gap.", "The transition across r²SCAN+rVV10's least direct gap, at Γ, is weak: its Kane energy 2|p|²/m is 0.03 eV, as a mean over polarisations. No transition at that point up to 3.0 eV higher has a mean Kane energy of 1 eV.", "Some polarisation reaches 1 per μm at 1.55 eV, and at 1.77 eV all of them do, a spread of 0.21 eV. The first polarisation lies along b and the last at 41° from c, 90° apart.", "Up to 9 eV, the mean ε₂, smoothed by 0.1 eV, has 6 peaks, of which the lowest in energy and the most prominent are 2.2 at 2.0 eV, 2.2 at 2.6 eV, 3.5 at 5.3 eV and 2.9 at 7.1 eV.", "Light of 589 nm lies above the direct gap, so the index there is the real part of a complex one, which we haven't tested and which can change fast with the wavelength. The mean index doesn't rise from 656 nm to 486, where it is 2.58 and 2.31, so it has no Abbe number.", "Sunlight (AM1.5G) offers 27.3 mA/cm² above the band gap of 1.55 eV, of which a film 500 nm thick on a mirror, with no reflection at its front, absorbs 25.2. With only the radiative loss of a perfect absorber with that gap, a film's efficiency would be 29.0%. That is as uncertain as the absorption near the edge.", "The shift exceeds the gap that it corrects, so the strength of the absorption near the edge is uncertain. Where that absorption is strong, the index is uncertain too, even at long wavelengths. In a magnet one shift for all transitions is crude, and those within an ion's own shell, which colour many such crystals, are missing. Local fields would lower the index and the absorption most for light polarised perpendicular to its chains. With Pu, spin–orbit coupling could lower the edge by anything from almost nothing to about 1.2 eV, and no value from this spectrum is corrected for that. If p, d or f levels of Pu form a band edge, spin–orbit coupling mixes them, which can brighten a weak or forbidden transition, though not one that parity forbids, and can shrink the spread between polarisations. r²SCAN+rVV10 misplaces the f levels of Pu, so the transitions from or to them are unreliable.", "The remaining notes are on the crystal's structure and ground state.", "The crystal lies 44 meV per atom above another structure of this formula, one built by analogy with a form of ThBr₄, in space group C2/c too but 16% smaller in volume.", "The ground state's moments on plutonium are the spins alone, without the orbital moments that spin–orbit coupling brings. The real moments on plutonium, and their order, may be quite different, or they may vanish.", "The magnetic order is undecided, since the lowest states are too close to rank with confidence.", "The gap depends on the order: in r²SCAN+rVV10 and on the same k-points, another state, with opposed spins and no net moment, has a gap that is 0.10 eV wider."]}, "run_times": {"this_property": ["HSE06 single point with band energies, 2 runs (10 atoms, 3×3×3 k-mesh, bands at 8 k-points, spin-polarised): 4.5 to 8.9 min each on 16 vCPUs (Intel Xeon).", "PBEsol+U single point, 2 runs (10 atoms, 9 k-points, spin-polarised): 8 to 25 s each on 4 vCPUs (Intel Xeon).", "PBEsol+U search for the lowest filling of the orbitals (10 atoms, 9 k-points, spin-polarised, light settings): 87 s on 4 vCPUs (Intel Xeon).", "r²SCAN+rVV10 single point with independent-particle optics, 2 runs (10 atoms, 144 k-points, spin-polarised): 68 s (1 k-point for the optics, 42 empty bands) and 5.7 min (84 empty bands, k·p interpolation between the k-points) on 16 vCPUs (Intel Xeon).", "Together these used 5.5 vCPU-hours."]}}